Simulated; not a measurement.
{"film": "amorphous In–Hf oxide (In:Hf = 5:1)", "defect": "one added H", "series": "Added H atoms in amorphous In–Hf oxide (In:Hf = 5:1), from site to site", "method": "Plane-wave PAW DFT in our DFT code, at the one k-point (¼, ¼, ¼) and at the film's own fixed lattice. r²SCAN found the structures, with the middle of a smooth cutoff at 330 eV in the searches and then at 540 eV. HSE06, DD-PBE0 and HISS are single points at those structures, at 510 eV. DD-PBE0 has 1/ε∞ = 0.243 of exact exchange, by the film's calculated ε∞, and HISS is a double range-separated hybrid. An even number of electrons was relaxed without spin, and then tested for a lower magnetic state in r²SCAN, but in the hybrids only at saddles with a narrow gap. \"HSE06, relaxed\" is no single point, but has each structure converged again in HSE06. At each charge DFT relaxed starting structures about the site, and for a full shell that stayed there a learned potential proposed more. The lowest form at the site was taken, which needn't be the lowest in the cell. Where hops were searched, it then settled, step by step, into any lower minimum that it reaches with its electrons kept, either over less than 0.2 eV or, if that minimum is no hop away, by a way no higher than its lowest hop. Values are for the settled form unless they say otherwise. H was searched throughout one sphere, of radius 3.5 Å about an O, so its forms lie at different places. At +1 it's a hydroxyl. At −1 it was searched as H⁻ on metal, and separately as a hydroxyl beside two electrons that metals trap within 4.2 Å of the H, and a level takes the lower of those in each method unless it says otherwise. That second search mostly began by drawing two metals together as the O between them made way, or by making room for a lone pair on any Sn, Sb or Ge. It had no learned potential, hops or settling, so how fast its form arises is unknown, and charge 0 wasn't started from it. A formation energy has the Fermi level at the conduction edge, counts O from ½O₂ and H from ½H₂ at rest, and has Kumagai and Oba's correction for a charge's images. A level (q/q′) is the Fermi level at which those charges tie. Levels are counted from the same method's conduction edge in the perfect cell, with its atoms at rest, so a negative one is in the gap and a positive one in the band. That edge is at Γ, from a 2×2×2 mesh. Electrons that spread over more than a quarter of the atoms are the band's, and give no value. Atoms' shares and charges, lengths and harmonic wavenumbers are r²SCAN's. A free energy adds the ideal gas and three modes for each atom that comes or goes, and no other change in the film's vibrations or edges. To see whether the glass itself had relaxed, each full shell's form was undone, with any missing O put back in the best of up to 25 holes. A form one hop away wasn't, and may include such a gain. It's the end of one of the lowest few hops, and others may end lower. A metal counts as bonded to O and to H within 2.65 and 2.45 Å for In and 2.75 and 2.45 Å for Hf. A bond to O is broken or made if it passes that by 0.15 Å on both sides. Coordinates are in Å from the O, the vacant site, the H or the middle of two H.", "film's_making": "The film is modelled by 6 cubic and periodic cells of 155 atoms, with no surface and no hydrogen of their own. They're fully oxidised (In at +3, Hf at +4), so no cation dopes them, and they have no carriers. A learned potential cooled each from a melt, at 30 K/ps from 1,900 to 700 K, at no pressure. Its cations began mixed at random, and cells so small can't show whether they would separate. 5 more of this film's cells were dropped for beginning to crystallise. r²SCAN relaxed the cells to zero pressure, though a cube keeps a shear stress, mostly of 1 to 2 GPa, and aged them: it put a vacancy (neutral, and +2) or a proton at each O, or a hydride beside each metal atom, relaxed, undid that and relaxed again, and kept forms that were over 0.04 eV lower with no O–O or metal–metal bond. A wider search can still find lower ones. A sputtered or ALD film isn't made so, and its structure may differ.", "known_errors": "A random sample of defects was repeated, across some tens of amorphous oxides of In or Sn with various other cations. At the same structures, 34 r²SCAN levels differed in VASP by 0.03 eV, and 70 formation energies by 0.05 (root mean squares; 2 and 4% of the gap). From each method's conduction edge, 136 levels lay on average 0.53 eV higher in r²SCAN than in the RPA with G₀W₀'s edge, and 0.38 higher in HSE06 (20 and 14% of G₀W₀'s gap). DD-PBE0's and HISS's differed from the RPA's by 2 and 4% of it (root mean squares), though their gaps are 19 and 23% wider. None of those was a one-electron level, or that of a hydroxyl's own search. At 16 sites in ten oxides with other cations than In, Ga and Zn, about 50% more starts were added to r²SCAN's search for a hydroxyl at −1. Fourteen kept their energy within 0.05 eV. One came out 0.09 eV higher, and one 0.74 lower, which lowers its level by about a third of r²SCAN's gap. The following tests are of the same methods in amorphous In–Ga–Zn oxides. At 34 sites r²SCAN's search was repeated with twice the effort and another seed. Of their 60 forms, 49 kept their energy within 0.05 eV. Seven came out lower, by up to 0.4 eV (about 30% of r²SCAN's gap), and four higher, by up to 0.75. Forms in five compositions were relaxed again in cells eight times as large, in r²SCAN at the lower cutoff and with no new search. Some bare vacancies then gave their electrons to the band, and fell by 0.4 to 1.5 eV (30% of r²SCAN's gap or more), so the small cell can hold forms that a film wouldn't. They were all three neutral ones whose filled level lay within 0.3 eV of the conduction edge, three of 13 from there to 0.7, and seven of nine at +1 within 0.6, but none of 13 deeper forms. With electrons kept at the defect, 39 levels moved by 0.05 eV (root mean square; 4% of that gap), and 81 formation energies by 0.06, but 20 others, in which more than five atoms move over 0.5 Å, by 0.18 (15%). Those tests were made before the hydroxyl was searched at −1. With about twice the starts its energy stayed within 0.05 eV at 17 of 24 sites, fell at six, by up to 0.3 eV (about 25% of r²SCAN's gap), and rose at one, by 0.4. A site then also starts from the whole cell's other minima, which lowered about one in eight, by a median of 0.3 eV and up to 1.2. Others may be missed by as much. In cells eight times as large, 20 forms with two electrons trapped beside one H were relaxed again too. Five of the nine whose filled level lay over r²SCAN's conduction edge or within 0.3 eV of it gave them to the band, but none of 11 deeper ones. With their electrons kept, their levels moved by 0.05 eV (root mean square; 3% of r²SCAN's gap). With the hydroxyl, 13 r²SCAN levels differed in VASP by 0.02 eV (2% of the gap), and 11 lay on average 0.57 eV over the RPA's, HSE06's 0.36 over, DD-PBE0's 0.04 under and HISS's 0.06 over (19, 12, 1 and 2% of G₀W₀'s gap). The correction for images puts its whole charge at the H, which by a model of two point charges lowers its level by about 0.02 eV.", "lab_check": "Nothing that this method gives for defects in this film has been checked against measurements. Against six measured amorphous oxides with Sn or Mg, HSE06's gaps were on average 31% too narrow, and HISS's and DD-PBE0's 12 and 15% off (root mean squares). What follows is of the same method in oxides of In, Ga and Zn alone. We found no measured thermodynamic level or formation energy of this defect in an amorphous film, so those and their trends with composition are unchecked. r²SCAN and HSE06 make H a shallow donor in crystalline ZnO, In₂O₃ and β-Ga₂O₃, as H or muonium is observed to be, while DD-PBE0 and HISS put its (+1/−1) level 0.3 eV under β-Ga₂O₃'s conduction edge. In dense amorphous InGaZnO₄ each method makes the lowest H⁺ stabler than the lowest H⁻ up to the conduction edge, in all eight cells, and in HSE06 no neutral atom was stable at any of 58 sites, as measured carriers and muons imply. A hydroxyl beside two trapped electrons, which was searched after that check, is stabler than the cell's lowest H⁺ at the edge in one of them in DD-PBE0 and HISS, and in none in r²SCAN or HSE06. With no bar set, H⁻'s filled level there (at the 50 or so sites where it stood out from the valence band) was on average 27% shallower in HSE06 than a measured state that grows with H but may be OH's, and 3 to 6% deeper in HISS and DD-PBE0. Five of hydrogen's harmonic wavenumbers in crystalline ZnO and In₂O₃ were 5.3% from measured ones in r²SCAN (root mean square, with the stretches' anharmonicity taken out), which just misses our bar of 5%. HSE06's gap of amorphous InGaZnO₄ is 21% under measured ones, and DD-PBE0's and HISS's are 8 to 9% over.", "cell": {"atoms": "In50 Hf10 O95", "side_Å": 12.62, "film's_density_g/cm³": 7.47}, "site": "cell 2, site 136, an O that was chosen at random, apart from its cell's others", "cell's_gap_eV": {"r²SCAN": 1.61, "HSE06": 2.57, "DD-PBE0": 3.2, "HISS": 3.48, "HSE06, relaxed": 2.61}, "calculated_static_permittivity_in_the_correction": 18.2, "charges": [{"charge": "+1", "starting_structures": "57, of which 11 went to another place or bonding", "hydrogen_is": "a hydroxyl", "hydrogen": [{"nearest_O_Å": 0.966, "next_O_Å": 2.63, "between_those_O_Å": 3.59, "nearest_O's_metals": "In at 2.23 Å (5 O), In at 2.24 Å (6 O), In at 2.37 Å (6 O)", "Bader_charge_e": 0.55}], "from_the_chosen_site_Å": 2.76, "film's_change": {"furthest_move": "In by 0.24 Å"}, "atoms_within_3.5_Å_xyz": "H 0.00 0.00 0.00; O -0.03 -0.29 -0.92; O -0.32 1.12 2.36; In -1.15 1.24 -2.08; In 2.05 -0.25 -1.76; In 1.78 1.12 1.86; O 2.72 0.75 0.01; In -1.52 -2.12 -1.15; O -1.61 -2.18 1.08; In -1.78 -0.42 2.37; O -2.50 -0.36 -1.85; O -2.88 0.76 1.03; O 1.49 1.77 -2.20; O -1.19 2.89 -0.74; In -1.76 2.55 1.37; O 2.21 -2.29 -1.26", "H's_wavenumbers_cm⁻¹": [3737, 702, 648], "formation_energy_eV": {"r²SCAN": -0.55, "HSE06": -0.41, "DD-PBE0": -0.12, "HISS": -0.09}, "of_which_the_images'_correction_in_r²SCAN_eV": 0.09, "to_add_for_a_free_energy_eV": {"for its H, against 0.05 bar of H₂": {"100 °C": 0.43, "250 °C": 0.55}}}, {"charge": "0", "searched_without": "any start from the hydroxyl beside trapped electrons, which with one electron may be a form too, and the lowest", "starting_structures": "2, of which 2 gave electrons to the conduction band", "no_form": "r²SCAN found none here, and the hybrids weren't tried."}, {"charge": "−1", "searched_as": "H⁻ on metal", "starting_structures": "45, of which 5 went to another place or bonding and 9 gave electrons to the conduction band", "hydrogen_is": "H on metal", "hydrogen": [{"nearest_O_Å": 2.295, "its_metals": "In at 1.72 Å (5 O), In at 2.30 Å (5 O)", "Bader_charge_e": -0.38}], "from_the_chosen_site_Å": 2.39, "film's_change": {"furthest_move": "O by 1.05 Å", "move_over_0.5_Å": "4 O and 2 In", "bonds_broken": "4 In–O and 1 Hf–O", "bonds_made": "3 In–O and 1 Hf–O"}, "atoms_within_3.5_Å_xyz": "H 0.00 0.00 0.00; In 0.20 1.70 -0.04; O -0.57 -1.89 -1.17; In 1.41 -1.79 -0.29; O 1.41 -0.91 1.57; O -0.40 1.22 -2.38; O -1.67 2.03 0.87; In -2.03 -1.91 0.53; In -1.80 -0.35 -2.29; O 2.10 -0.70 -1.98; O -2.94 -0.31 -0.48; O -1.54 -1.38 2.50; O 1.34 2.45 1.71; O 2.06 2.33 -1.09; In 0.25 -0.86 3.29", "H's_wavenumbers_cm⁻¹": [1834, 711, 520], "highest_filled_Kohn–Sham_level_with_over_8%_on_H,_where_near_or_over_the_valence_edge_eV": {"r²SCAN": -1.24, "HSE06": -2.05, "DD-PBE0": -2.68, "HISS": -2.84}, "formation_energy_eV": {"r²SCAN": 1.13, "HSE06": 0.99, "DD-PBE0": 0.69, "HISS": 0.54}, "of_which_the_images'_correction_in_r²SCAN_eV": 0.06}, {"charge": "−1", "searched_as": "a hydroxyl beside two trapped electrons", "starting_structures": "92, of which 46 gave electrons to the conduction band, 9 went to another place or bonding and 3 trapped their charge elsewhere in the film", "hydrogen_is": "a hydroxyl", "hydrogen": [{"nearest_O_Å": 0.992, "next_O_Å": 1.65, "between_those_O_Å": 2.64, "nearest_O's_metals": "In at 2.25 Å (5 O), In at 2.28 Å (5 O), In at 2.55 Å (6 O)", "Bader_charge_e": 0.6}], "trapped_electrons": {"of_the_highest_filled_level": "In with 4 O has 22% (and gains 0.66 e), In with 5 O has 15% (and gains 0.38 e)", "closest_of_those_metals": "In–In at 2.88 Å, against 3.42 in the perfect film"}, "from_the_chosen_site_Å": 3.0, "film's_change": {"furthest_move": "O by 2.13 Å", "move_over_0.5_Å": "1 O", "bonds_broken": "2 In–O", "bonds_made": "1 In–O"}, "atoms_within_3.5_Å_xyz": "H 0.00 0.00 0.00; O 0.24 -0.18 0.95; O -0.43 0.53 -1.50; O -2.20 -1.26 0.58; In 1.32 1.74 1.49; In 1.59 0.62 -2.13; In -1.86 -1.16 -1.63; In -0.56 -2.18 1.62; In -2.03 0.47 1.92; O 1.88 -1.46 -1.70; O 2.40 1.64 -0.39; O -0.72 2.11 2.22; O -0.49 -2.83 -1.39", "H's_wavenumbers_cm⁻¹": [3158, 1141, 880], "trapped_electrons'_Kohn–Sham_level_eV": {"r²SCAN": -0.4, "HSE06": -0.91, "DD-PBE0": -1.52, "HISS": -1.37, "HSE06, relaxed": -1.03}, "formation_energy_eV": {"r²SCAN": 0.77, "HSE06": 0.59, "DD-PBE0": 0.3, "HISS": 0.38, "HSE06, relaxed": 0.55}, "of_which_the_images'_correction_in_r²SCAN_eV": 0.06, "to_add_for_a_free_energy_eV": {"for its H, against 0.05 bar of H₂": {"100 °C": 0.44}}, "relaxed_at_+1,_in_r²SCAN_at_the_lower_cutoff": {"over_the_form_given_at_+1_eV": 0.24, "film's_furthest_atom_from_its_first_place_Å": 0.21}}], "level_(+1/−1)_from_the_conduction_edge_eV": {"r²SCAN": 0.66, "HSE06": 0.5, "DD-PBE0": 0.21, "HISS": 0.23}, "that_level_with_each_form_at_−1_eV": {"searched as H⁻ on metal": {"r²SCAN": 0.84, "HSE06": 0.7, "DD-PBE0": 0.41, "HISS": 0.31}, "searched as a hydroxyl beside two trapped electrons": {"r²SCAN": 0.66, "HSE06": 0.5, "DD-PBE0": 0.21, "HISS": 0.23}}, "stable_charge_at_the_conduction_edge,_before_any_hop": {"r²SCAN": "+1", "HSE06": "+1", "DD-PBE0": "+1", "HISS": "+1"}, "those_methods_agree_on_it": true, "repeats": [{"method": "Exact exchange with RPA correlation in our DFT code, on r²SCAN's orbitals, with a screening cutoff of 200 eV and at the same k-point and structures. The program warns of so coarse a mesh, but in one InGaZnO₄ cell a 2×2×2 one moved a level and two barriers by under 0.01 eV (about 1% of a barrier). The gap and the edge are G₀W₀'s, on r²SCAN, with a 2×2×2 mesh and a screening cutoff of 100 eV, and the images' correction is r²SCAN's.", "cell's_gap_eV": 2.81, "level_(+1/−1)_with_the_first_form_at_−1,_from_the_conduction_edge_eV": 0.3}], "notes": ["At charge +1, relaxing in HSE06 led to another structure, with a move of 0.7 Å, so that has no value.", "In the first form at −1, relaxing in HSE06 led to another structure, with a move of 0.6 Å, so that has no value.", "In the first form at −1, the film doesn't go back once the defect is undone, but in r²SCAN stays 0.10 eV over where it began."], "note_on_the_runs": "A run of rough relaxations has up to four, with the time of all and the steps of the longest.", "run_times": ["rough r²SCAN relaxations of a search, in our DFT code, 60 runs (155 to 156 atoms): 47 to 1,768 s each on 4 vCPUs (AMD EPYC, AMD EPYC 9755, Intel Xeon).", "relaxations with a learned potential, and not DFT, 2 runs (156 atoms): 6 to 7 s each on one shared H100.", "r²SCAN relaxation and single point, in our DFT code, 5 runs (155 to 156 atoms): 299 to 543 s each on 8 vCPUs (AMD EPYC, Intel Xeon).", "single points in HSE06, DD-PBE0, HISS, with the search for lower states, in our DFT code, 4 runs (155 to 156 atoms): 42 to 67 s each on one H100.", "HSE06 relaxation and single point, in our DFT code, 4 runs (155 to 156 atoms): 24 to 32 s each on one H100.", "r²SCAN force constants by finite differences, in our DFT code, 3 runs (156 atoms): 291 to 490 s each on 8 vCPUs (AMD EPYC, AMD EPYC 9755).", "the molecule H₂ in each method, in our DFT code (2 atoms): 69 s on one H200.", "single point with r²SCAN, then GW, in our DFT code (155 atoms): 40 s on one H100.", "single point with r²SCAN, then the RPA, in our DFT code, 2 runs (156 atoms): 85 to 88 s each on one H100.", "single points in r²SCAN, HSE06, DD-PBE0, HISS, with the search for lower states, in our DFT code (155 atoms): 124 s on one H100.", "single points in HSE06, with the search for lower states, in our DFT code (155 atoms): 39 s on one H100."]}